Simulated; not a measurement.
{"formula": "La4Ni3O8", "space_group": "I4/mmm", "property": "vacancy", "of": {"defect": "La vacancy", "charge": 0}, "method": {"name": "r²SCAN+U (U = 2.4 eV on Ni) supercell, relaxed in a fixed cell", "program": "dft", "known_error": ""}, "notes": ["Only the neutral defect was calculated, though in a crystal with a gap a charged one may cost less.", "An element's sites are numbered in the order in which the structure lists them.", "The remaining notes are on the crystal's structure and ground state.", "In our tests on oxides, the gap in r²SCAN with a U missed measured ones by 0.5 eV on average, and was about as often too wide as too narrow.", "r²SCAN+U can choose the wrong magnetic order, or give one to a crystal that really has none."], "caution": "The crystal's structure or ground state is in some doubt; see the notes after the results.", "structure": {"cell": {"a": 4.026, "c": 25.648}, "sites": [["La", "4e", 0, 0, 0.2993], ["La", "4e", 0, 0, 0.4339], ["Ni", "2a", 0, 0, 0], ["Ni", "4e", 0, 0, 0.1196], ["O", "4c", 0, 0.5, 0], ["O", "4d", 0, 0.5, 0.25], ["O", "8g", 0, 0.5, 0.1252]], "relaxed_in": "r²SCAN+U (U = 2.4 eV on Ni)", "starting_structure": "a measured one from the Crystallography Open Database"}, "values": {"formation_energy_with_its_atom_put_in_its_element_eV": null, "element_as": null, "change_of_net_moment_muB": null}, "ground_state": {"method": "r²SCAN+U", "program": "dft", "energy_above_hull_meV_per_atom": 122, "magnetic_order": "antiferromagnetic"}, "notes_on_the_results": {"notes": ["Its energy isn't settled. It changes the moments of atoms over 5.1 Å away by up to 1.4 μB, so the supercell has left the crystal's magnetic state. It changes how the orbitals are filled over 5.1 Å away, so the supercell has left the crystal's state. In a supercell of 120 atoms that repeats every 11.4 Å, the calculation gave 7.01 eV for the vacancy on La2, against double hcp La (space group P6_3/mmc). The cell's net moment changed by 3.00 μB. A lone vacancy's energy in this crystal may be very different, so nothing here counts as a value. A learned potential (PET-OMat) gave DFT its first guess. Four further starting structures for DFT, on one of the sites, had a new bond between two of the vacancy's anions, or one anion moved into the empty site. One of the second kind gave the lowest form. Such a starting structure might lower another site too.", "The remaining notes are on the crystal's structure and ground state.", "The lowest calculated mixture of competing phases rests on the fitted energy of Ni, with which that metal's compounds are usually off by 0.1 eV for each of its atoms, and seldom by over 0.3. Alloys and other metal-rich compounds of Ni are left out in r²SCAN+U, and one of them might lower the mixture."]}, "run_times": {"this_property": ["The learned potential PET-OMat, relaxations of a supercell with a vacancy (119 atoms, 2 defect positions): 84 s on 16 vCPUs (AMD EPYC).", "r²SCAN+U relaxation in a fixed cell, with its SCF unconverged, 2 runs (119 atoms, 8 k-points, spin-polarised): 71 to 80 min each on 16 vCPUs (AMD EPYC).", "r²SCAN+U relaxation in a fixed cell, unfinished, 2 runs (119 atoms, 8 k-points, spin-polarised): 5.0 to 6.3 h each on 32 vCPUs (AMD EPYC).", "r²SCAN+U relaxation in a fixed cell, 19 runs (8 k-points, spin-polarised): from 7.5 min (120 atoms, 7 steps) to 59 min (119 atoms, 28 steps) on 16 vCPUs (AMD EPYC), summing to 12 h.", "r²SCAN+U single point, 2 runs (30 atoms, spin-polarised): 2.0 min (120 k-points) and 3.0 min (32 k-points) on 4 vCPUs (Intel Xeon).", "r²SCAN+U relaxation in a fixed cell (119 atoms, 8 k-points, spin-polarised, 9 steps): 18 min on 16 vCPUs (AMD EPYC).", "r²SCAN+U single point (119 atoms, 30 k-points, spin-polarised): 40 min on 32 vCPUs (AMD EPYC).", "r²SCAN+U single point, with its SCF unconverged, 2 runs (119 atoms, 30 k-points, spin-polarised): 2.2 to 4.2 h each on 32 vCPUs (Intel Xeon).", "r²SCAN+U single point, out of memory (119 atoms, 30 k-points, spin-polarised): 27 s on 32 vCPUs (AMD EPYC).", "Together these used 822 vCPU-hours.", "Its runs, timed or not, include those on the perfect crystal, but not any shared ones behind its element's energy."]}}